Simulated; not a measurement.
{"material": "amorphous B₃₇Al₂₉Ca₂₃Na₁₁ oxide", "family": "silicate glasses and oxynitrides", "design": {"base": "B", "second": "Na", "second_percent": 11, "third": "Al", "third_percent": 29, "fourth": "Ca", "fourth_percent": 23, "nitrogen": 0}, "nominal_atomic_percent": {"Al": 12.75, "B": 16.26, "Ca": 10.11, "Na": 4.84, "O": 56.04}, "method": "One cell of this glass, which learned potentials quenched from the melt and DFT then relaxed. One cell's values scatter about the glass's. Springs kept the hot anions from pairing. So fast a quench leaves more disorder than a real glass has, and the composition may really crystallise or unmix. VASP then calculated the cells in r²SCAN+rVV10 at one k-point, without spin. A cell counts as relaxed if no force is over 0.15 eV/Å. A learned potential proposes how the ions follow a strain or a field, and directions in which it slides are pinned. That can leave one cell's modulus a fifth too high. The moduli are Voigt's averages, an upper bound. Neighbours are counted within 1.32 times the cation's usual distance to its three nearest anions, and their means are over the cations. The mean bond length averages each kind of bond's median. The formation energy is from the elements' crystals and molecules, whose runs had their own cutoff and k-meshes, with no correction. The electrons' responses are plain r²SCAN's. The spectrum is of independent electrons on a finer mesh, with the empty bands raised by HSE06's shift. Tauc's line is fitted where α is 30,000 to 200,000 per cm, and no gap is given where it ends well below the cells' lowest transitions. The index is at 633 nm, from ε∞ in a finite field, with that spectrum's dispersion.", "check_against_measurements": {"summary": "Against measurements on dense films and bulk glasses of oxides and oxynitrides, this method's mean error, and its root-mean-square error in a change, were: density 1% low and 5% (45 cases); Young's modulus 18% low and 21% (29 cases); index 1% high and 3% (34 cases); dielectric constant κ 3% low and 37% (76 cases); Tauc gap 13% low and 23% (31 cases, and 1 with no value). Over amorphous materials of all sorts, they were 1% high and 2% for 50 bond lengths, and 1% high and 13% for 53 coordination numbers. No formation energy or thermal conductivity was compared.", "properties": {"density": {"bar": "met", "least_change_taken_as_resolved": "12%"}, "Young's modulus": {"bar": "missed, with an error in a change of 21% (23% among films), against a bar of 11% and 64% for predicting no change", "least_change_taken_as_resolved": "26%"}, "refractive index": {"bar": "missed, with an error in a change of 4.1% among films, against a bar of 3.5% and 19% for predicting no change", "least_change_taken_as_resolved": "7%"}, "dielectric constant κ": {"bar": "missed, with an error in a change of 37% (45% among films), against a bar of 15% and 90% for predicting no change", "least_change_taken_as_resolved": "57%"}, "Tauc gap": {"bar": "missed, with an error in a change of 23%, against a bar of 9% and 39% for predicting no change", "least_change_taken_as_resolved": "26%"}, "mean bond length": {"bar": "missed, with an error in a change of 2.7% among films, against a bar of 2% and 22% for predicting no change", "least_change_taken_as_resolved": "4%"}, "mean coordination number": {"bar": "missed, with an error in a change of 13% (15% among films), against a bar of 10% and 69% for predicting no change", "least_change_taken_as_resolved": "17%"}}}, "atoms_in_the_cell": {"Al": 12, "B": 16, "Ca": 10, "Na": 4, "O": 54}, "density_g_per_cm3": 2.651, "youngs_modulus_gpa": 67.192, "mean_coordination": 4.524, "mean_bond_length_angstrom": 1.974, "formation_energy_ev_per_atom": -2.955, "bulk_modulus_gpa": 50.295, "shear_modulus_gpa": 26.301, "failures": [], "structure_from_the_learned_potential": {"cubic_cell_side_angstrom": 10.507, "positions_angstrom": {"Al": [[6.101, 1.652, 0.833], [10.085, 4.709, 9.495], [0.004, 1.948, 3.966], [1.765, 3.389, 6.053], [2.011, 6.503, 9.473], [1.508, 3.059, 9.009], [3.968, 4.922, 0.816], [1.615, 8.509, 6.81], [6.653, 1.527, 6.946], [6.103, 7.129, 7.753], [0.18, 6.055, 6.384], [10.493, 1.825, 1.024]], "B": [[1.2, 10.418, 2.592], [8.157, 6.019, 4.937], [4.888, 0.933, 4.882], [7.95, 2.67, 9.167], [10.43, 6.892, 0.755], [7.481, 9.406, 6.959], [6.522, 4.739, 6.415], [2.241, 5.215, 2.266], [8.863, 8.537, 1.47], [6.286, 4.099, 2.125], [4.104, 7.797, 5.864], [3.903, 2.274, 10.024], [9.322, 10.023, 10.188], [4.174, 2.208, 6.904], [4.582, 7.446, 9.929], [6.778, 9.533, 2.192]], "Ca": [[4.345, 10.171, 8.356], [9.341, 8.819, 4.448], [3.966, 9.826, 1.619], [9.082, 3.654, 6.809], [2.303, 0.141, 4.931], [9.471, 5.089, 2.702], [10.014, 0.706, 7.201], [7.551, 2.176, 3.683], [5.872, 6.592, 3.335], [2.216, 7.188, 3.936]], "Na": [[6.333, 4.722, 9.651], [9.252, 7.777, 8.677], [3.548, 5.516, 7.034], [3.145, 2.377, 2.749]], "O": [[1.103, 5.535, 2.889], [5.791, 8.649, 2.363], [6.504, 10.258, 7.454], [5.932, 5.364, 7.482], [5.834, 7.137, 9.485], [7.207, 2.323, 10.228], [2.994, 8.596, 5.633], [4.573, 1.169, 0.096], [4.339, 6.812, 4.986], [9.294, 2.1, 5.171], [3.994, 1.109, 6.019], [1.538, 5.097, 5.879], [2.015, 9.355, 2.803], [9.474, 0.49, 0.61], [0.162, 2.939, 10.168], [9.325, 5.398, 5.326], [9.753, 5.741, 0.415], [8.074, 1.897, 8.016], [3.4, 3.29, 6.748], [6.6, 0.327, 1.834], [6.827, 3.437, 6.276], [4.355, 3.54, 10.213], [2.783, 1.936, 9.324], [9.716, 9.977, 8.936], [0.75, 2.817, 7.416], [1.453, 0.911, 1.673], [5.788, 2.809, 2.128], [8.161, 6.927, 3.96], [4.099, 8.684, 10.11], [8.486, 3.936, 9.11], [7.491, 8.045, 7.278], [1.013, 7.328, 0.135], [8.669, 8.808, 0.155], [5.15, 2.002, 7.816], [9.872, 2.659, 2.481], [2.014, 7.297, 7.957], [1.437, 10.195, 6.946], [4.734, 7.986, 7.066], [6.195, 1.162, 5.172], [1.503, 4.823, 9.276], [0.413, 7.699, 5.76], [3.702, 6.298, 10.098], [7.332, 4.381, 2.922], [0.241, 0.17, 3.605], [1.58, 2.389, 4.618], [3.361, 6.071, 2.278], [2.516, 4.092, 1.518], [9.943, 5.678, 7.938], [8.129, 9.136, 2.458], [9.843, 7.63, 1.833], [4.28, 0.607, 3.737], [8.441, 9.894, 6.134], [5.661, 5.105, 1.424], [6.919, 5.65, 5.425]]}}, "structure_relaxed_by_dft": {"cubic_cell_side_angstrom": 10.51, "positions_angstrom": {"Al": [[6.11, 1.647, 0.832], [10.089, 4.715, 9.5], [10.51, 1.947, 3.97], [1.763, 3.398, 6.048], [2.012, 6.509, 9.473], [1.507, 3.064, 9.011], [3.976, 4.928, 0.809], [1.608, 8.517, 6.821], [6.655, 1.519, 6.949], [6.106, 7.128, 7.748], [0.172, 6.058, 6.38], [10.504, 1.821, 1.024]], "B": [[1.201, 10.415, 2.6], [8.158, 6.022, 4.934], [4.879, 0.925, 4.886], [7.962, 2.661, 9.169], [10.437, 6.896, 0.766], [7.482, 9.408, 6.957], [6.515, 4.73, 6.404], [2.247, 5.214, 2.267], [8.866, 8.538, 1.485], [6.296, 4.106, 2.122], [4.102, 7.802, 5.868], [3.919, 2.283, 10.011], [9.315, 10.014, 10.184], [4.173, 2.215, 6.909], [4.589, 7.45, 9.934], [6.772, 9.53, 2.196]], "Ca": [[4.345, 10.18, 8.37], [9.349, 8.826, 4.452], [3.961, 9.832, 1.615], [9.083, 3.661, 6.81], [2.298, 0.14, 4.945], [9.485, 5.071, 2.71], [10.017, 0.706, 7.206], [7.538, 2.212, 3.725], [5.879, 6.591, 3.331], [2.227, 7.199, 3.925]], "Na": [[6.346, 4.733, 9.659], [9.236, 7.769, 8.684], [3.544, 5.526, 7.049], [3.145, 2.387, 2.747]], "O": [[1.105, 5.543, 2.886], [5.782, 8.645, 2.369], [6.5, 10.254, 7.463], [5.932, 5.357, 7.479], [5.837, 7.13, 9.48], [7.228, 2.303, 10.235], [2.984, 8.596, 5.639], [4.582, 1.171, 0.082], [4.347, 6.825, 4.979], [9.295, 2.11, 5.178], [3.985, 1.104, 6.028], [1.535, 5.107, 5.877], [2.015, 9.348, 2.812], [9.506, 0.47, 0.607], [0.167, 2.935, 10.172], [9.33, 5.392, 5.319], [9.76, 5.739, 0.428], [8.076, 1.902, 8.004], [3.401, 3.299, 6.733], [6.593, 0.315, 1.824], [6.818, 3.425, 6.248], [4.374, 3.548, 10.216], [2.799, 1.954, 9.301], [9.675, 9.964, 8.92], [0.748, 2.83, 7.414], [1.457, 0.913, 1.685], [5.805, 2.808, 2.125], [8.166, 6.941, 3.964], [4.114, 8.693, 10.118], [8.501, 3.93, 9.113], [7.496, 8.04, 7.263], [1.013, 7.332, 0.132], [8.666, 8.797, 0.166], [5.154, 2.01, 7.818], [9.873, 2.652, 2.482], [2.033, 7.312, 7.964], [1.433, 10.206, 6.953], [4.733, 7.99, 7.073], [6.188, 1.155, 5.18], [1.498, 4.83, 9.278], [0.402, 7.707, 5.774], [3.699, 6.304, 10.105], [7.335, 4.396, 2.935], [0.241, 0.169, 3.622], [1.576, 2.393, 4.616], [3.377, 6.066, 2.286], [2.52, 4.096, 1.505], [9.945, 5.687, 7.939], [8.125, 9.137, 2.47], [9.851, 7.634, 1.847], [4.268, 0.602, 3.74], [8.439, 9.911, 6.131], [5.67, 5.109, 1.417], [6.921, 5.65, 5.424]]}}, "run_times": ["melt and quench on the learned potential PET-MAD-S 1.6 (with VASP's single points, to correct its pressure), 6 runs (96 to 100 atoms): 6,639 to 7,620 s each on 4 vCPUs (AMD EPYC).", "r²SCAN+rVV10 relaxation in VASP, 6 runs (96 to 100 atoms): 427 to 1,472 s each on 16 vCPUs (AMD EPYC, Intel Xeon).", "r²SCAN response to a field in VASP, 4 runs (100 atoms): 1,043 to 1,818 s each on 16 vCPUs (AMD EPYC, Intel Xeon).", "r²SCAN+rVV10 force constants in VASP, 4 runs (100 atoms): 895 to 1,377 s each on 16 vCPUs (AMD EPYC, Intel Xeon).", "r²SCAN+rVV10 elastic constants in VASP, 6 runs (96 to 100 atoms): 1,303 to 2,467 s each on 16 vCPUs (AMD EPYC, Intel Xeon).", "HSE06 levels in VASP, 4 runs (100 atoms): 169 to 183 s each on 16 vCPUs (AMD EPYC).", "r²SCAN optical spectrum in VASP, 4 runs (100 atoms): 666 to 935 s each on 16 vCPUs (AMD EPYC)."]}